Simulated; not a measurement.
{"formula": "Tl2GeSe3", "space_group": "P-1", "property": "point defect", "of": {"defect": "Pb on Tl's site", "site": ["Tl", "2i", 0.2503, 0.1778, 0.8938]}, "method": {"name": "r²SCAN+rVV10 supercell at one k-point, searched from several starting structures in PBEsol, corrected for its size, and set against HSE06's band edges", "program": "VASP 6.6.1, with our DFT code for the band edges and the permittivity, and pydefect 0.10.1 for the correction"}, "notes": ["Charges from +1 to −1 were calculated, in a supercell of 48 atoms whose images lie 11.2 Å apart. There, at one mean-value k-point, away from Γ, VASP relaxed 13 defect structures with PBEsol, and then, with r²SCAN+rVV10, the best at each charge that the defect held. A relaxation stops, often at its first step in the second functional, once it is predicted to gain under 4 meV more in the first or 8 meV in the second, and that gain is counted. One that runs out of steps may have up to 50 meV left. The size correction (after Kumagai and Oba) uses a static permittivity of 15 to 28 by axis. Of two sites it is on the one that is lowest at a charge of +1, by 0.17 eV in PBEsol. Its other charges were started only there, and on another site its levels may differ.", "Only the nearest neighbours are listed, so longer bonds may be left out.", "The remaining notes are on the crystal's structure and ground state.", "The gap in r²SCAN+rVV10 is typically 20 to 30% too narrow, by our tests."], "caution": "Some of these results are doubtful; see the notes after them.", "structure": {"cell": {"a": 6.893, "b": 6.885, "c": 8.728, "alpha": 91.09, "beta": 110.97, "gamma": 113.61}, "sites": [["Tl", "2i", 0.1126, 0.4422, 0.3322], ["Tl", "2i", 0.2503, 0.1778, 0.8938], ["Ge", "2i", 0.4318, 0.0483, 0.3126], ["Se", "2i", 0.2245, 0.9656, 0.4932], ["Se", "2i", 0.2357, 0.7755, 0.0794], ["Se", "2i", 0.4842, 0.6025, 0.7353]], "relaxed_in": "r²SCAN+rVV10", "starting_structure": "a calculated one from the Materials Project"}, "values": {"host_band_gap_eV": 1.6, "stable_charges": [1, -1], "transition_levels": [{"charges": "+1/-1", "above_valence_band_eV": 1.18, "below_conduction_band_eV": 0.42}], "formation_energy_with_fermi_level_at_valence_band_top_eV": {"+1": -0.35, "-1": 2.01}, "formation_energy_with_fermi_level_in_mid_gap_eV": 0.45, "growth_for_these_energies": {"favours_the_defect": "most", "chemical_potentials_from_elements_at_0_K_eV": {"Pb": -0.96, "Tl": -0.55}, "in_equilibrium_with": ["solid Tl₂Ge₂Se₅ from the Materials Project", "solid Tl₃GeSe₃ (structure by analogy)", "solid Tl₂PbGeSe₄ (structure by analogy)"]}}, "ground_state": {"method": "r²SCAN+rVV10", "program": "our DFT code", "energy_above_hull_meV_per_atom": 0, "magnetic_order": "none"}, "notes_on_the_results": {"notes": ["Aligned by the mean electrostatic potential, HSE06's valence-band top lies 0.14 eV below r²SCAN+rVV10's, and its conduction-band bottom 0.21 eV above r²SCAN+rVV10's, whose gap is 1.25 eV with the supercell's settings. These values leave out spin–orbit coupling, which narrows the ground state's gap by 0.04 eV. Unless it is said below, a deep level stays put while those edges move, so its depth changes by that edge's shift.", "The level (+1/−1) takes more than one electron at once (negative U), and there the charge 0 lies 0.41 eV higher by a hydrogen-like estimate.", "At a charge of +1, it has 7 Se at 2.86 to 3.79 Å and 1 Ge at 3.55 Å, where Tl had 7 Se at 3.08 to 3.68 Å and 1 Ge at 3.67 Å. At a charge of −1, it has 7 Se at 2.78 to 3.60 Å and 1 Ge at 3.70 Å, where Tl had 7 Se at 3.08 to 3.68 Å and 1 Ge at 3.67 Å, and 2 Se atoms have moved 0.8 to 1.0 Å off their sites.", "At a charge of −1 at least one starting structure didn't settle, or rearranged the whole cell, and is left out. Spin–orbit coupling is left out, and could move a level in the 6p shell of Pb by half an eV or more, though hardly one in its 6s shell.", "With the Fermi level less than 0.35 eV above the valence-band top its energy is below zero, so it would form until it had pushed the Fermi level back."], "on_the_method": {"known_error": "Twenty donors' levels were 0.15 eV from measured ones on average, but the seven deeper than 0.1 eV were 0.4 off and the worst 1.4; formation energies were 0.5 eV off for Schottky and Frenkel pairs, nearly all in halides, and a like calculation of neutral oxygen vacancies was 0.8 eV off."}}, "run_times": {"this_property": ["Our DFT code, r²SCAN single point (12 atoms, 36 k-points): 15 s on 4 vCPUs (AMD EPYC).", "Our DFT code, r²SCAN single point (12 atoms, 120 k-points): 12 s on 16 vCPUs (AMD EPYC).", "Our DFT code, r²SCAN single point with band energies, 3 runs (12 atoms, 36 k-points): from 11 s (bands at 75 k-points) to 15 s (bands at 106 k-points) on 16 vCPUs (AMD EPYC), summing to 39 s.", "Our DFT code, HSE06 single point with band energies (12 atoms, 48 k-points, bands at 5 k-points): 2.6 min on 32 vCPUs (Intel Xeon).", "Our DFT code, r²SCAN single point with band energies (12 atoms, 60 k-points, bands at 4 k-points): 34 s on 4 vCPUs (Intel Xeon).", "Our DFT code, r²SCAN DFPT Γ-point phonons, permittivity and Born charges with their ground state (12 atoms, 80 k-points, 180-point k-mesh for the density and further k-points of its own for the field's response): 2.4 min on 16 vCPUs (AMD EPYC).", "Our DFT code, r²SCAN DFPT Γ-point phonons with their ground state (12 atoms, 280 k-points): 3.2 min on 16 vCPUs (AMD EPYC).", "pydefect, finite-size charge corrections, 12 runs: 2 to 3 s each on 4 vCPUs, summing to 31 s.", "Its runs, timed or not, include those on the perfect crystal, and any on an element, but not those behind its hull of competing phases."]}}